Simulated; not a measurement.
{"formula": "SrBi2Nb2O9", "space_group": "Cmc2_1", "property": "relaxed structure and ground state", "method": {"name": "optB88-vdW", "program": "VASP 6.6.1", "in_general": "The crystal is relaxed with density functional theory in VASP, a plane-wave PAW code, using optB88-vdW, a nonlocal van der Waals functional, with spin. DFT starts from a learned potential's guess (PET-MAD or PET-OMat) where that lies near the starting structure, and from the starting structure too where the guess goes far. A few collinear magnetic orders are tried wherever a moment survives, and the relaxation keeps the starting symmetry unless such an order lowers it. All this is at 0 K, for perfectly ordered crystals, without zero-point energy, spin–orbit coupling or a Hubbard U. VASP gives the energies, forces and stresses, and our own optimiser moves the atoms and the cell, with the stress corrected for the finite cutoff.", "caveats": ["Spin–orbit coupling, which is left out, may narrow this gap. In our tests on 266 insulators with bismuth, pooled over methods from PBE and r²SCAN to hybrids and G₀W₀, it took 0.45 eV off the gap in the median, and up to 1.7."]}, "structure": {"cell": {"a": 25.016, "b": 5.584, "c": 5.592}, "sites": [["Sr", "4a", 0, 0.2484, 0], ["Bi", "8b", 0.1995, 0.2216, 0.0595], ["Nb", "8b", 0.084, 0.2511, 0.4924], ["O", "4a", 0, 0.3005, 0.4617], ["O", "8b", 0.0676, 0.0232, 0.7402], ["O", "8b", 0.0861, 0.4679, 0.1894], ["O", "8b", 0.1574, 0.1816, 0.4632], ["O", "8b", 0.2485, 0.4878, 0.2781]], "relaxed_in": "optB88-vdW", "starting_structure": "a calculated one from the Materials Project", "before_relaxation": {"space_group": "Cmc2_1", "cell": {"a": 25.405, "b": 5.648, "c": 5.688}, "sites": [["Sr", "4a", 0, 0.2484, 0], ["Bi", "8b", 0.2003, 0.2138, 0.0822], ["Nb", "8b", 0.0827, 0.2513, 0.4919], ["O", "4a", 0, 0.3065, 0.4506], ["O", "8b", 0.0653, 0.0242, 0.7326], ["O", "8b", 0.0863, 0.471, 0.1856], ["O", "8b", 0.1551, 0.1689, 0.4544], ["O", "8b", 0.2493, 0.4784, 0.291]]}}, "values": {"volume_Å3_per_atom": 13.95, "density_g_per_cm3": 7.1, "formation_energy_eV_per_atom": -2.55, "band_gap_eV": 2.43, "least_direct_gap_eV": 2.43, "magnetic_order": "none"}, "notes_on_the_results": {"notes": ["Relaxed SrBi₂Nb₂O₉: space group Cmc2_1, 28 atoms in the primitive cell, 13.95 Å³ per atom, 7.10 g/cm³", "Neighbours: Sr has 10 O (8 at 2.53 to 2.69 and 2 at 3.02 to 3.07 Å) [2 more O at 3.19 Å]. Bi has 6 O at 2.21 to 2.57 Å. Nb has 6 O at 1.88 to 2.13 Å [NbO₆ octahedron, uneven bonds, angles 81 to 101°]. O1 has 2 Nb at 2.13 Å (162° apart) and 4 Sr (2 at 2.53 to 2.60 and 2 at 3.02 to 3.07 Å). O2 has 2 Nb at 1.93 and 2.12 Å (156° apart) and 2 Sr at 2.56 and 2.64 Å. O3 has 2 Nb at 1.92 and 2.08 Å (160° apart) and 1 Sr at 2.69 Å. O4 has 1 Nb at 1.88 Å and 2 Bi at 2.50 and 2.54 Å. O5 has 4 Bi at 2.21 to 2.57 Å. The shortest Sr–Nb distance is 3.46 Å, Bi–Bi 3.73 Å, Bi–Nb 3.77 Å, Sr–Sr 3.94 Å and Nb–Nb 3.94 Å.", "Formation energy: −2.550 eV per atom, from fcc Sr (space group Fm-3m), rhombohedral Bi (space group R-3m), bcc Nb (space group Im-3m) and O₂ molecules.", "Magnetism: no moments survive from a start with parallel spins.", "Band gap (optB88-vdW): 2.43 eV, direct, at the zone-boundary point k = (1, 0, 0). The conduction bands are as low at Γ, to within 0.01 eV. Spin–orbit coupling, which is left out, may narrow this gap. In our tests on 266 insulators with bismuth, pooled over methods from PBE and r²SCAN to hybrids and G₀W₀, it took 0.45 eV off the gap in the median, and up to 1.7. Here k is in the reciprocal axes of the conventional cell."]}, "run_times": {"this_calculation": ["The learned potential PET-MAD, first guess at the structure, which DFT may not use (28 atoms): 14 s on 4 vCPUs (AMD EPYC).", "VASP, optB88-vdW single point, 2 runs (28 atoms): 6.0 min (60 k-points) and 11 min (20 k-points, spin-polarised, light settings) on 32 vCPUs (AMD EPYC).", "The learned potential PET-OMat, finite-difference Hessian to precondition DFT's relaxation (28 atoms): 11 s on 4 vCPUs (AMD EPYC).", "VASP, optB88-vdW relaxation (28 atoms, 20 k-points, 5 steps): 12 min on 32 vCPUs (Intel Xeon).", "VASP, optB88-vdW single point with band energies (28 atoms, 36 k-points, bands at 53 k-points): 7.1 min on 32 vCPUs (Intel Xeon).", "Together these used 19 vCPU-hours."]}}